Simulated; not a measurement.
{"formula": "Bi3MnS6", "space_group": "P2_1/m", "property": "band gap", "method": {"name": "HSE06, without phonons or spin–orbit coupling, but for the values that name the coupling", "program": "dft", "known_error": "In our tests on 44 magnetic insulators of 3d metals, HSE06 missed the measured gap, mostly an edge of absorption, by 0.7 eV on average, and was usually too wide."}, "notes": ["HSE06's band edges were sought on its k-mesh, at points where the ground state's bands lie at or near their edges, and where its own levels pointed to a narrower gap. So a place that symmetry doesn't fix is usually taken from those bands, and is only rough.", "That is with the moments along c, and is only an estimate, since a magnet's band edges may be other states in the two methods.", "Coordinates of k are in the reciprocal axes of the conventional cell.", "The remaining notes are on the crystal's structure and ground state.", "r²SCAN can choose the wrong magnetic order, or give one to a crystal that really has none."], "values": {"band_gap_eV": 1.05, "gap_type": "indirect", "valence_top_at": "zone-boundary point k = (0, 0, 0.5)", "conduction_bottom_at": "near k = (0.41, 0, −0.04)", "least_direct_gap_eV": 1.15, "least_direct_gap_at": "zone-boundary point k = (0.5, 0, 0)", "band_gap_with_spin_orbit_eV": 1.0}, "structure": {"cell": {"a": 9.739, "b": 3.939, "c": 13.117, "beta": 100.57}, "sites": [["Bi", "2e", 0.1162, 0.25, 0.1189], ["Bi", "2e", 0.3745, 0.25, 0.8719], ["Bi", "2e", 0.654, 0.25, 0.4273], ["Mn", "2e", 0.0228, 0.25, 0.617], ["S", "2e", 0.1266, 0.25, 0.472], ["S", "2e", 0.4388, 0.25, 0.0938], ["S", "2e", 0.488, 0.25, 0.6798], ["S", "2e", 0.8242, 0.25, 0.3012], ["S", "2e", 0.8488, 0.25, 0.0406], ["S", "2e", 0.8823, 0.25, 0.7407]], "relaxed_in": "r²SCAN", "starting_structure": "a calculated one from the Alexandria database"}, "ground_state": {"method": "r²SCAN", "program": "dft", "energy_above_hull_meV_per_atom": 62, "band_gap_eV": 0.63, "band_gap_with_spin_orbit_eV": 0.57, "magnetic_order": "antiferromagnetic"}, "notes_on_the_results": {"notes": ["The gap with spin–orbit coupling is HSE06's, less the 0.05 eV that the coupling takes from the gap in r²SCAN on this structure.", "The coupling changes the ground state's gap by at most a third, and on average narrows its direct gaps by under a third of the least one, so the bands are taken not to be inverted by it."]}, "run_times": {"this_property": ["HSE06 single point with band energies, 2 runs (20 atoms, 18 k-points, bands at 11 k-points, spin-polarised): 1.8 to 1.9 min each on 16 vCPUs (AMD EPYC).", "PBEsol+U single point, 2 runs (20 atoms, 6 k-points, spin-polarised): 14 to 15 s each on 4 vCPUs (AMD EPYC).", "PBEsol+U search for the lowest filling of the orbitals (20 atoms, 6 k-points, spin-polarised, light settings): 28 s on 4 vCPUs (AMD EPYC).", "Together these used 62 vCPU-minutes."]}}